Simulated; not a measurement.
{"formula": "TlCaGaO4", "space_group": "Cmcm", "property": "spin–orbit splittings at the band edges", "method": {"name": "r²SCAN with spin–orbit coupling", "program": "dft", "known_error": "In our tests on 11 semiconductors with no atom heavier than tellurium, r²SCAN's split-off energies were typically 5% under the measured ones (in Carrier and Wei, arXiv:cond-mat/0403409), while its gaps are usually too narrow, and its spin splittings have had only one test against measurement (Sakano et al., arXiv:1205.3005)."}, "notes": ["The bands, and so the gap, were made self-consistent with spin–orbit coupling, with no atom moved.", "The crystal has an inversion, which with time reversal keeps every level twofold, so no band's spins are split.", "The remaining notes are on the crystal's structure and ground state.", "The gap in r²SCAN is typically 20 to 30% too narrow, by our tests."], "structure": {"cell": {"a": 6.083, "b": 9.683, "c": 6.717}, "sites": [["Tl", "4c", 0, 0.3331, 0.25], ["Ca", "4a", 0, 0, 0], ["Ga", "4c", 0, 0.6423, 0.25], ["O", "8f", 0, 0.2403, 0.5343], ["O", "8g", 0.2314, 0.5164, 0.25]], "relaxed_in": "r²SCAN", "starting_structure": "a calculated one from the Alexandria database"}, "values": {"r²SCAN_gap_without_the_coupling_eV": 1.12, "r²SCAN_gap_with_the_coupling_eV": 1.14, "valence_top_at": "Γ", "conduction_bottom_at": "Γ", "valence_spin_splitting_meV": 0, "valence_spin_splitting_coefficient_α_eV_Å": 0, "conduction_spin_splitting_meV": 0, "conduction_spin_splitting_coefficient_α_eV_Å": 0}, "ground_state": {"method": "r²SCAN", "program": "dft", "energy_above_hull_meV_per_atom": 42, "magnetic_order": "none"}, "notes_on_the_results": {"notes": ["Without the coupling, neither edge is a threefold level that lies clear of the other bands, so no split-off energy is given."]}, "run_times": {"this_property": ["r²SCAN+SOC single point with band energies (14 atoms, 48 k-points, with a search for the band edges over many further k-points): 17 s on 16 vCPUs (Intel Xeon)."]}}